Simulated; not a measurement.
{"series": "Ions by the loss of Me from GaMe(NMe2)ₙ, in the gas", "what_changes": "the number of NMe2 ligands, n", "about": "These values are gathered from the members' own records, and the series may have further members that aren't given here. A pair of members is compared in the methods that have both. The methods disagree on it if two put it in opposite orders, each by more than any stated margin, and it's otherwise too close to tell if one is within that margin. Signs are counted likewise. A percentage is null where the mean size is within the margin. Agreement between methods doesn't show that they're right.", "quantities": [{"quantity": "the threshold at 0 K of dissociative attachment, with the electron on what is lost, in eV", "methods_and_checks": ["A threshold is the least energy that an electron has to bring for the parts at rest, with no barrier or resonance calculated, and a negative one means that the step gives out energy. Single points in PySCF, in a triple-zeta basis with diffuse functions (quadruple zeta for CCSD(T)), on ωB97X-D3(BJ) structures, with a shared spin–orbit shift and, unless the value is vertical, zero-point energy. A member may never have been made. Each ion has the lowest form that any start reached. Other isomers weren't searched for, and may lie lower. Thresholds of attachment aren't checked against measurements."], "members": [{"member": "e⁻ + GaMe → Ga + CH3⁻", "ωB97M-V": 2.62, "PBE0-D3(BJ)": 2.68, "r²SCAN-D4": 2.62, "B2GP-PLYP-D3(BJ)": 2.68, "CCSD(T)": 2.61}, {"member": "e⁻ + GaMe(NMe2) → Ga(NMe2) + CH3⁻", "ωB97M-V": 1.01, "PBE0-D3(BJ)": 1.21, "r²SCAN-D4": 1.23, "B2GP-PLYP-D3(BJ)": 1.11, "CCSD(T)": 1.04}, {"member": "e⁻ + GaMe(NMe2)2 → Ga(NMe2)2 + CH3⁻", "ωB97M-V": 3.26, "PBE0-D3(BJ)": 3.25, "r²SCAN-D4": 3.11, "B2GP-PLYP-D3(BJ)": 3.28}], "agreement": {"margin": 0.05, "all methods": {"on_each_member's_sign": {"agree": 3, "disagree": 0}, "on_each_pair's_order": {"agree": 3, "disagree": 0}}, "PBE0-D3(BJ) against ωB97M-V": {"on_each_member's_sign": {"agree": 3, "disagree": 0}, "on_each_pair's_order": {"agree": 3, "disagree": 0}, "mean_difference": 0.0833, "mean_absolute_difference_as_percent_of_the_mean_size": 3.9, "mean_absolute_difference_in_changes_between_members_as_percent_of_their_mean_size": 9.3}, "r²SCAN-D4 against ωB97M-V": {"on_each_member's_sign": {"agree": 3, "disagree": 0}, "on_each_pair's_order": {"agree": 3, "disagree": 0}, "mean_difference": 0.0233, "mean_absolute_difference_as_percent_of_the_mean_size": 5.4, "mean_absolute_difference_in_changes_between_members_as_percent_of_their_mean_size": 16.4}, "B2GP-PLYP-D3(BJ) against ωB97M-V": {"on_each_member's_sign": {"agree": 3, "disagree": 0}, "on_each_pair's_order": {"agree": 3, "disagree": 0}, "mean_difference": 0.06, "mean_absolute_difference_as_percent_of_the_mean_size": 2.6, "mean_absolute_difference_in_changes_between_members_as_percent_of_their_mean_size": 3.6}, "CCSD(T) against ωB97M-V": {"on_each_member's_sign": {"agree": 2, "disagree": 0}, "on_each_pair's_order": {"agree": 1, "disagree": 0}, "mean_difference": 0.01, "mean_absolute_difference_as_percent_of_the_mean_size": 1.1, "mean_absolute_difference_in_changes_between_members_as_percent_of_their_mean_size": 2.5}}}, {"quantity": "the threshold at 0 K of dissociative ionisation, in eV", "methods_and_checks": ["A threshold is the least energy that an electron has to bring for the parts at rest, with no barrier or resonance calculated, and a negative one means that the step gives out energy. Single points in PySCF, in a triple-zeta basis with diffuse functions (quadruple zeta for CCSD(T)), on ωB97X-D3(BJ) structures, with a shared spin–orbit shift and, unless the value is vertical, zero-point energy. A member may never have been made. Each ion has the lowest form that any start reached. Other isomers weren't searched for, and may lie lower. The check that follows covers only the members that are marked as within it. On 16 measured thresholds of dissociative ionisation (of halomethanes, three hydrides and three carbonyls), ωB97M-V is off by a mean of 0.25 eV (2.1%), which passes the limit of 3% that was set beforehand, as do its trends."], "members": [{"member": "e⁻ + GaMe → Ga⁺ + CH3 + 2 e⁻", "ωB97M-V": 8.59, "PBE0-D3(BJ)": 8.64, "r²SCAN-D4": 8.66, "B2GP-PLYP-D3(BJ)": 8.58, "CCSD(T)": 8.64}, {"member": "e⁻ + GaMe(NMe2) → Ga(NMe2)⁺ + CH3 + 2 e⁻", "ωB97M-V": 8.43, "PBE0-D3(BJ)": 8.43, "r²SCAN-D4": 8.43, "B2GP-PLYP-D3(BJ)": 8.49, "CCSD(T)": 8.62}, {"member": "e⁻ + GaMe(NMe2)2 → Ga(NMe2)2⁺ + CH3 + 2 e⁻", "ωB97M-V": 9.51, "PBE0-D3(BJ)": 9.41, "r²SCAN-D4": 9.31, "B2GP-PLYP-D3(BJ)": 9.37}], "agreement": {"margin": 0.05, "all methods": {"on_each_member's_sign": {"agree": 3, "disagree": 0}, "on_each_pair's_order": {"agree": 2, "disagree": 0, "too_close_to_tell": 1}}, "PBE0-D3(BJ) against ωB97M-V": {"on_each_member's_sign": {"agree": 3, "disagree": 0}, "on_each_pair's_order": {"agree": 3, "disagree": 0}, "mean_difference": -0.0167, "mean_absolute_difference_as_percent_of_the_mean_size": 0.6, "mean_absolute_difference_in_changes_between_members_as_percent_of_their_mean_size": 13.9}, "r²SCAN-D4 against ωB97M-V": {"on_each_member's_sign": {"agree": 3, "disagree": 0}, "on_each_pair's_order": {"agree": 3, "disagree": 0}, "mean_difference": -0.0433, "mean_absolute_difference_as_percent_of_the_mean_size": 1.0, "mean_absolute_difference_in_changes_between_members_as_percent_of_their_mean_size": 25.0}, "B2GP-PLYP-D3(BJ) against ωB97M-V": {"on_each_member's_sign": {"agree": 3, "disagree": 0}, "on_each_pair's_order": {"agree": 3, "disagree": 0}, "mean_difference": -0.03, "mean_absolute_difference_as_percent_of_the_mean_size": 0.8, "mean_absolute_difference_in_changes_between_members_as_percent_of_their_mean_size": 18.5}, "CCSD(T) against ωB97M-V": {"on_each_member's_sign": {"agree": 2, "disagree": 0}, "on_each_pair's_order": {"agree": 0, "disagree": 0, "too_close_to_tell": 1}, "mean_difference": 0.12, "mean_absolute_difference_as_percent_of_the_mean_size": 1.4, "mean_absolute_difference_in_changes_between_members_as_percent_of_their_mean_size": 87.5}}}, {"quantity": "the threshold at 0 K of dissociative attachment, with the electron on what remains, in eV", "methods_and_checks": ["A threshold is the least energy that an electron has to bring for the parts at rest, with no barrier or resonance calculated, and a negative one means that the step gives out energy. Single points in PySCF, in a triple-zeta basis with diffuse functions (quadruple zeta for CCSD(T)), on ωB97X-D3(BJ) structures, with a shared spin–orbit shift and, unless the value is vertical, zero-point energy. A member may never have been made. Each ion has the lowest form that any start reached. Other isomers weren't searched for, and may lie lower. Thresholds of attachment aren't checked against measurements."], "members": [{"member": "e⁻ + GaMe → Ga⁻ + CH3", "note": "One determinant may give only part of the spin–orbit lowering of the free Ga⁻, so thresholds that produce it may be too high.", "ωB97M-V": 2.49, "PBE0-D3(BJ)": 2.27, "r²SCAN-D4": 2.07, "B2GP-PLYP-D3(BJ)": 2.46, "CCSD(T)": 2.41}, {"member": "e⁻ + GaMe(NMe2)2 → Ga(NMe2)2⁻ + CH3", "ωB97M-V": 1.63, "PBE0-D3(BJ)": 1.62, "r²SCAN-D4": 1.42, "B2GP-PLYP-D3(BJ)": 1.66}], "agreement": {"margin": 0.05, "all methods": {"on_each_member's_sign": {"agree": 2, "disagree": 0}, "on_each_pair's_order": {"agree": 1, "disagree": 0}}, "PBE0-D3(BJ) against ωB97M-V": {"on_each_member's_sign": {"agree": 2, "disagree": 0}, "on_each_pair's_order": {"agree": 1, "disagree": 0}, "mean_difference": -0.115, "mean_absolute_difference_as_percent_of_the_mean_size": 5.6, "mean_absolute_difference_in_changes_between_members_as_percent_of_their_mean_size": 24.4}, "r²SCAN-D4 against ωB97M-V": {"on_each_member's_sign": {"agree": 2, "disagree": 0}, "on_each_pair's_order": {"agree": 1, "disagree": 0}, "mean_difference": -0.315, "mean_absolute_difference_as_percent_of_the_mean_size": 15.3, "mean_absolute_difference_in_changes_between_members_as_percent_of_their_mean_size": 24.4}, "B2GP-PLYP-D3(BJ) against ωB97M-V": {"on_each_member's_sign": {"agree": 2, "disagree": 0}, "on_each_pair's_order": {"agree": 1, "disagree": 0}, "mean_difference": 0.0, "mean_absolute_difference_as_percent_of_the_mean_size": 1.5, "mean_absolute_difference_in_changes_between_members_as_percent_of_their_mean_size": 7.0}}}]}